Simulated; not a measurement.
{"formula": "ZrCr2", "space_group": "Cmcm", "property": "surface energy and work function", "of": {"face": "(1 1 0)", "termination": "Zr2Cr, with 2 Cr at 0.70 Å beneath it as cut"}, "method": {"name": "r²SCAN on a slab", "program": "dft", "known_error": "In our r²SCAN tests on four faces of Fe and Ni, work functions were 0.25 to 1.0 eV too low, and Fe's mean surface energy matched measurement; other magnets' are untested."}, "notes": ["The slab was started in the crystal's magnetic order, and no other was tried at the face.", "The surface stress is rough: in our test on one face of a metal, it went from 0.8 to 1.9 N/m with the mesh and the thickness.", "The moments are sizes, for each element's outermost atoms, however deep those lie. Each is within a sphere whose radius is about 0.4 of its atom's shortest bond, so a change in that bond at the face changes the value by that alone.", "The slab is bare and stoichiometric. A learned potential (PET-OMat) chose its cut and starting positions, from which r²SCAN relaxed it. A reconstruction may have been missed, and no other thickness was tried.", "The remaining notes are on the crystal's structure and ground state.", "A real form can lie above another if it is made at high pressure or temperature. DFT can also misrank two forms, as r²SCAN puts rutile above anatase, and hcp Co above bcc.", "r²SCAN puts the magnetic metals Cr, Fe and Co too low in energy beside many of their compounds, so one that has been made can seem unstable, most of all where that element is among its competing phases.", "r²SCAN can give a metal moments that are too large, or that the real one lacks, and can choose the wrong order.", "r²SCAN's large moments on Cr made several metals' volumes over 5% too large in our tests."], "caution": "The crystal's structure or ground state is in some doubt; see the notes after the results.", "structure": {"cell": {"a": 5.4, "b": 8.618, "c": 8.578}, "sites": [["Zr", "8f", 0, 0.3322, 0.0627], ["Cr", "4a", 0, 0, 0], ["Cr", "4c", 0, 0.8193, 0.25], ["Cr", "8g", 0.2493, 0.077, 0.25]], "relaxed_in": "r²SCAN", "starting_structure": "a measured one from the Crystallography Open Database", "slab": {"atoms": 36, "thickness_A": 13.7, "surface_cell": {"a": 5.08, "b": 8.58, "gamma": 90.0}}}, "values": {"surface_energy_J_per_m2": 1.9, "work_function_eV": 3.77, "tensile_surface_stress_averaged_over_directions_N_per_m": 0.5, "outer_atoms_move_out_from_slab_middle_A": {"Cr": 0.05, "Zr": -0.13}, "moment_within_spheres_of_topmost_atoms_μB": {"Cr": 3.38}, "their_moment_within_spheres_in_the_crystal_μB": {"Cr": 2.64}}, "ground_state": {"method": "r²SCAN", "program": "dft", "energy_above_hull_meV_per_atom": 135, "magnetic_order": "ferrimagnetic"}, "notes_on_the_results": {"notes": ["The cut breaks 36.7 Zr–Cr (2.98 to 3.14 Å), 9.2 Cr–Cr (2.49 to 2.71 Å) and 9.2 Zr–Zr (3.09 to 3.23 Å) bonds per nm², for the two new faces together.", "The remaining notes are on the crystal's structure and ground state.", "Its volume ends 7% larger than in the measured structure from which it began, which is beyond the usual error.", "The crystal's relaxation began in space group P6_3/mmc with 12 atoms in the primitive cell, and didn't keep that symmetry.", "Another structure of this formula, one from the Materials Project in space group I4_1/amd, lies 16 meV per atom below the crystal.", "A non-collinear magnetic order, of which none was calculated, is likely to be lower."]}, "run_times": {"this_property": ["The learned potential PET-OMat, first guess at the structure, which DFT may not use (12 atoms): 6 s on 4 vCPUs (AMD EPYC).", "The learned potential PET-OMat, screening and relaxations of candidate slabs, 3 runs (at most 96 atoms): from 69 s (1 face) to 4.6 min (13 faces) on 16 vCPUs, summing to 7.2 min.", "r²SCAN relaxation in a fixed cell, 4 runs (spin-polarised, cell with vacuum): from 80 s (36 atoms, 35 k-points, 6 steps) to 3.8 min (48 atoms, 35 k-points, 8 steps) on 16 vCPUs (AMD EPYC), summing to 9.6 min.", "r²SCAN single point, 8 runs (spin-polarised): from 36 s (12 atoms, 968 k-points) to 2.5 min (48 atoms, 77 k-points, cell with vacuum) on 16 vCPUs (AMD EPYC), summing to 13 min.", "Together these used 7.9 vCPU-hours.", "These runs were for 4 cuts of its faces together."]}}